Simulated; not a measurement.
{"formula": "Cu3AsS4", "space_group": "Pmn2_1", "property": "point defect", "of": {"defect": "As vacancy"}, "method": {"name": "HSE06 supercell at one k-point, with the atoms held where r²SCAN left them after a search in PBEsol, and corrected for its size", "program": "VASP 6.6.1, with our DFT code for the band gap and the permittivities, and pydefect 0.10.1 for the correction", "known_error": "This sort of defect wasn't checked systematically, but donors' levels deeper than 0.1 eV were 0.3 eV from measured ones on average, and anion vacancies' 0.5 eV."}, "notes": ["Charges from +1 to −5 were calculated, in a supercell of 64 atoms whose images lie 11.5 Å apart. There, at one mean-value k-point, away from Γ, VASP relaxed 52 defect structures with PBEsol, and then, with r²SCAN, the best at each charge that the defect held. A relaxation stops, often at its first step in the second functional, once it is predicted to gain under 4 meV more in the first or 8 meV in the second, and that gain is counted. One that runs out of steps may have up to 50 meV left. The size correction (after Kumagai and Oba) uses a static permittivity of 13.2 to 14.4 by axis, from our DFT code's perturbation theory with r²SCAN. That functional gives this crystal a direct gap of only 0.16 eV, so the permittivity is a rough one, from a coarse k-mesh that avoids the points of high symmetry.", "At a charge of −3 or above, the vacancy's holes can bond the anions around it in many ways. So further starting structures brought those anions together, or moved one towards the empty site. The most promising new structures, if any, were also relaxed in r²SCAN, and count where it finds them clearly lower. A still lower one isn't ruled out.", "The remaining notes are on the crystal's structure and ground state.", "r²SCAN puts Cu's and Ag's filled d levels too high, so such a compound's gap is typically 0.6 to 1.1 eV too narrow, and can close."], "caution": "Some of these results are doubtful; see the notes after them.", "values": {"host_band_gap_eV": 0.94, "stable_charges": [1, 0], "further_charges_may_be_stable": true, "transition_levels": [{"charges": "+1/0", "above_valence_band_eV": null, "below_conduction_band_eV": null}]}, "structure": {"cell": {"a": 7.373, "b": 6.407, "c": 6.127}, "sites": [["Cu", "2a", 0, 0.1595, 0], ["Cu", "4b", 0.2494, 0.3285, 0.5047], ["As", "2a", 0, 0.83, 0.498], ["S", "2a", 0, 0.1575, 0.3719], ["S", "2a", 0, 0.8268, 0.8646], ["S", "4b", 0.2489, 0.6626, 0.3747]], "relaxed_in": "r²SCAN", "starting_structure": "a measured one from the Crystallography Open Database"}, "ground_state": {"method": "r²SCAN", "program": "our DFT code", "energy_above_hull_meV_per_atom": 24, "magnetic_order": "none"}, "notes_on_the_results": {"notes": ["VASP then ran HSE06 on five of the defect's structures and on the perfect cell, with the atoms held. Those are the states that were stable in r²SCAN or might become so, and the hybrid hasn't tested any other charge. The valence-band top is the perfect cell's highest level, moved by r²SCAN's step from its k-point to the true top, and the gap of 0.9 eV is HSE06's by our DFT code.", "As the Fermi level rises through the gap, the defect's charge goes from +1 to 0. (+1/0) isn't settled: at a charge of 0, not every starting structure settled in the search for a distortion that traps its electron. It isn't known whether the defect can turn negative.", "Counting from the valence-band top, the study from r²SCAN's energies, in the same gap, has (+1/−1) unsettled at 0.80 eV.", "At a charge of +1, one S atom nearby moves 2.2 Å, into the empty site, and then has 3 S at 2.16 Å.", "These further numbers aren't settled. By HSE06's own states, at +1, 0, −1, −2 and −3, (+1/0) lies 1.23 eV inside the conduction band.", "At a charge of +1 it has in effect become S on As's site beside a vacancy of S. No barrier to that change was calculated, so a plain vacancy may persist, with other levels. Only the nearest neighbours are listed, so longer bonds may be left out.", "The study in r²SCAN has these doubts, which the hybrid hasn't tested. With the Fermi level at the conduction-band bottom, Cu on As's site and a distant vacancy of Cu together cost 2.1 eV less, so there this vacancy may turn into such a pair.", "Another form of this crystal is 2 meV per atom lower, so this one may be unstable to a distortion that this supercell can't hold."]}, "run_times": {"this_property": ["Our DFT code, r²SCAN single point (16 atoms, 36 k-points): 14 s on 4 vCPUs (AMD EPYC).", "Our DFT code, HSE06 single point with band energies, 2 runs (16 atoms, 54 k-points): 2.5 min (bands at 2 k-points) and 2.8 min (bands at 4 k-points) on 16 vCPUs (AMD EPYC).", "Our DFT code, HSE06 single point (16 atoms, 54 k-points): 87 s on 16 vCPUs (AMD EPYC).", "Our DFT code, r²SCAN single point with band energies (16 atoms, 64 k-points, bands at 4 k-points): 14 s on 4 vCPUs (AMD EPYC).", "Our DFT code, r²SCAN DFPT permittivity and Born charges with their ground state (16 atoms, 36 k-points): 4.2 min on 16 vCPUs (AMD EPYC).", "Our DFT code, r²SCAN DFPT Γ-point phonons with their ground state (16 atoms, 36 k-points): 45 min on 16 vCPUs (AMD EPYC).", "pydefect, finite-size charge corrections, 60 runs: 2 to 3 s each on 4 vCPUs, summing to 2.2 min.", "Its runs, timed or not, include those on the perfect crystal, and the semilocal search for the defect's structures."]}}